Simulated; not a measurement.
{"formula": "Cs2KScAt6", "space_group": "Fm-3m", "property": "band gap", "method": {"name": "HSE06, without phonons or spin–orbit coupling, but for the values that name the coupling", "program": "dft", "known_error": "We have no test against measurement on compounds of At, and in our tests on ten ionic halides to which it gave 4 to 6 eV, HSE06 was 1.1 to 2.6 eV narrower than the measured band gap."}, "notes": ["The change that spin–orbit coupling makes to the gap is from HSE06 made self-consistent with it.", "The remaining notes are on the crystal's structure and ground state.", "Nearly all the compounds of At from which the hull is built are copies of like elements' compounds, so a missing competing phase is likelier than usual.", "Spin–orbit coupling, left out unless a result names it, is strong in At. In our r²SCAN tests it raised four astatides' formation energies by 0.2 eV per At atom, lowered KAtF₄'s by as much, and narrowed the astatides' gaps by up to 0.9 eV."], "structure": {"cell": {"a": 12.578}, "sites": [["Cs", "8c", 0.25, 0.25, 0.25], ["K", "4a", 0, 0, 0], ["Sc", "4b", 0.5, 0.5, 0.5], ["At", "24e", 0.265, 0, 0]], "relaxed_in": "r²SCAN+rVV10", "starting_structure": "a guess, made by putting other elements into another crystal's structure, with its cell estimated from like compounds, by learned potentials and a fit to DFT's volumes"}, "values": {"band_gap_eV": 3.1, "gap_type": "indirect, but nearly direct", "valence_top_at": "Γ", "conduction_bottom_at": "X", "least_direct_gap_eV": 3.11, "least_direct_gap_at": "Γ", "band_gap_with_spin_orbit_eV": 2.56, "least_direct_gap_with_spin_orbit_eV": 2.57}, "ground_state": {"method": "r²SCAN+rVV10", "program": "dft", "energy_above_hull_meV_per_atom": 55, "band_gap_eV": 2.34, "band_gap_with_spin_orbit_eV": 1.88, "magnetic_order": "none"}, "run_times": {"this_property": ["HSE06 single point with band energies (10 atoms, 3×3×3 k-mesh, bands at 3 k-points): 70 s on 16 vCPUs (Intel Xeon).", "HSE06 single point (10 atoms, 2×2×2 k-mesh): 11 s on 16 vCPUs (Intel Xeon).", "HSE06+SOC single point (10 atoms, 2×2×2 k-mesh): 2.0 min on 16 vCPUs (AMD EPYC).", "Together these used 53 vCPU-minutes."]}}